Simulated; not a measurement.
{"formula": "Li4Be3(AsO4)3Cl", "space_group": "P-43n", "property": "lattice thermal conductivity", "of": {"temperature_K": 600}, "method": {"name": "the phonons' Boltzmann equation with three-phonon, four-phonon and isotope scattering, and wave-like tunnelling between branches, on forces from r²SCAN", "program": "The DFT code, phono3py 4.13 and FourPhonon 1.3, with our own scripts for the force constants", "known_error": "In our test of r²SCAN near 300 K on 44 crystals that are bonded in three dimensions, it lay typically 13% above single crystals' measured values and 50% above polycrystals', and one in ten was off by a factor of 2."}, "notes": ["The conductivity is a mean over directions, for the perfect lattice as it is at 0 K, whether or not that survives to this temperature.", "The force constants were fitted to the forces in 32 randomly displaced supercells, with Born charges found by perturbation theory with r²SCAN.", "The strongest bonds set the cubic forces' share, which says little of a loosely held atom.", "The carriers' medians are weighted by the heat that each mode carries, and that of the free path needn't be the product of the other two. These medians follow whichever modes still carry the heat, so more scattering can raise them.", "Branches are counted from the lowest at each wavevector.", "The phonons' mesh has 125 wavevectors, and a listed mode's share of the heat is that of all its equivalent wavevectors together. The modes nearest Γ also stand for the longer waves that the mesh misses, so their shares, and those of the lowest frequencies, depend on the mesh.", "Tunnelling between branches is in the conductivity, and is left out of the shares of the heat and of the medians.", "Wavevectors q are in the reciprocal axes of the conventional cell.", "The remaining notes are on the crystal's structure and ground state.", "The gap in r²SCAN is typically 20 to 30% too narrow, by our tests."], "values": {"conductivity_W_per_m_K": 6.1, "isotopically_pure_conductivity_W_per_m_K": 6.2, "conductivity_in_100_nm_grains_W_per_m_K": 3.8, "frequency_below_which_heat_is_carried_in_100_nm_grains_cm-1": {"50%": 68, "90%": 138}, "percent_of_heat_by_the_lowest_three_branches_in_100_nm_grains": 72, "lattice_thermal_diffusivity_mm2_per_s": 2.0, "isochoric_heat_capacity_MJ_per_m3_K": 3.02, "heat_carriers": {"median_free_path_nm": 57, "median_speed_km_per_s": 3.3, "median_lifetime_ps": 16, "percent_of_heat_capacity_that_carries_half_the_heat": 0.46}, "frequency_below_which_heat_is_carried_cm-1": {"50%": 53, "90%": 104}, "percent_of_heat_by_frequency_cm-1": {"0 to 40": 30, "40 to 60": 23, "60 to 80": 24, "80 to 100": 11, "100 to 120": 5, "120 to 140": 2, "over 140": 5}, "percent_of_heat_by_branch": {"1": 37, "2": 32, "3": 14, "4": 4, "5": 4, "6": 1, "7 to 138": 8}, "modes_that_carry_the_most_heat": [{"branch": 1, "at": "q = (1/5, 0, 0)", "equivalent_wavevectors": 6, "frequency_cm-1": 31, "speed_km_per_s": 3.8, "lifetime_ps": 60, "percent_of_heat": 10.7}, {"branch": 2, "at": "q = (1/5, 0, 0)", "equivalent_wavevectors": 6, "frequency_cm-1": 31, "speed_km_per_s": 3.8, "lifetime_ps": 60, "percent_of_heat": 10.7}, {"branch": 1, "at": "q = (1/5, 1/5, 0)", "equivalent_wavevectors": 12, "frequency_cm-1": 35, "speed_km_per_s": 3.0, "lifetime_ps": 44, "percent_of_heat": 8.1}, {"branch": 2, "at": "q = (1/5, 1/5, 0)", "equivalent_wavevectors": 12, "frequency_cm-1": 45, "speed_km_per_s": 3.6, "lifetime_ps": 25, "percent_of_heat": 6.6}, {"branch": 1, "at": "q = (2/5, 1/5, 0)", "equivalent_wavevectors": 24, "frequency_cm-1": 59, "speed_km_per_s": 3.3, "lifetime_ps": 17, "percent_of_heat": 5.8}, {"branch": 3, "at": "q = (1/5, 0, 0)", "equivalent_wavevectors": 6, "frequency_cm-1": 47, "speed_km_per_s": 5.7, "lifetime_ps": 12, "percent_of_heat": 4.5}, {"branch": 3, "at": "q = (1/5, 1/5, 0)", "equivalent_wavevectors": 12, "frequency_cm-1": 71, "speed_km_per_s": 5.9, "lifetime_ps": 6.3, "percent_of_heat": 4.5}, {"branch": 2, "at": "q = (2/5, 1/5, 0)", "equivalent_wavevectors": 24, "frequency_cm-1": 67, "speed_km_per_s": 3.1, "lifetime_ps": 12, "percent_of_heat": 3.8}], "heat_capacity_weighted_anharmonic_linewidth_percent_of_frequency": 2.8, "cubic_forces_at_classical_thermal_displacements_percent_of_harmonic": 23, "four_phonon_percent_of_heat_carrying_phonons_scattering": 10, "tunnelling_percent_of_conductivity": 10}, "structure": {"cell": {"a": 8.226}, "sites": [["Li", "8e", 0.171, 0.171, 0.171], ["Be", "6c", 0.25, 0.5, 0], ["As", "6d", 0.25, 0, 0.5], ["O", "24i", 0.0948, 0.3588, 0.6356], ["Cl", "2a", 0, 0, 0]], "relaxed_in": "r²SCAN", "starting_structure": "a measured one from the Crystallography Open Database"}, "ground_state": {"method": "r²SCAN", "program": "dft", "energy_above_hull_meV_per_atom": 0, "magnetic_order": "none"}, "notes_on_the_results": {"notes": ["The conductivity would be 10% higher without four-phonon scattering, and unchanged in the relaxation-time approximation.", "Our own correction for the longest sound waves, which phono3py's mesh samples poorly, gives 18% of the conductivity.", "The grains' walls are taken to scatter every phonon. The conductivity in grains includes 0.63 W/(m K) of tunnelling, which was calculated again with the walls' scattering added to the modes' widths.", "Tunnelling isn't calculated again for the mean values without four-phonon scattering and with one isotope of each element, but is held at 0.63 W/(m K).", "By the fitted force constants, the lowest optical mode at Γ is 113 cm⁻¹, with 83% of its kinetic energy on Cl; and the lowest mode of the waves that double the cell, at X, is 74 cm⁻¹, moving the atoms mostly across the wavevector, with 45% of its kinetic energy on As and 36% on O. A mode can be low because its atoms are heavy, so these shares needn't show which atom is held most loosely.", "A separate calculation of its harmonic spectrum, by frozen waves, found no imaginary mode at its own wavevectors."]}, "run_times": {"this_property": ["Drawing of randomly displaced supercells: 5 s on 4 vCPUs (AMD EPYC).", "r²SCAN single point, 36 runs: from 16 s (138 atoms, 4 k-points) to 47 s (230 atoms, 4 k-points) on 16 vCPUs (AMD EPYC), summing to 16 min.", "r²SCAN DFPT permittivity and Born charges with their ground state (46 atoms, 3×3×3 k-mesh, further k-points of its own for the field's response): 25 s on 16 vCPUs (AMD EPYC).", "phono3py and FourPhonon, phonon Boltzmann transport with three-phonon scattering and randomly sampled four-phonon processes, after a fit of force constants to given forces (46 atoms, 125 three-phonon q-points): 4.4 min on 16 vCPUs (Intel Xeon).", "Together these used 5.6 vCPU-hours."]}}